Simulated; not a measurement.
{"formula": "Tl2Te", "space_group": "C2/c", "property": "relaxed structure and ground state", "method": {"name": "revPBE+D3", "program": "dft", "in_general": "The crystal is relaxed with density functional theory in a plane-wave PAW code, using revPBE+D3, with spin. That is revPBE, a GGA functional, with the D3(BJ) correction for dispersion forces. DFT starts from a learned potential's guess (PET-MAD or PET-OMat) where that lies near the starting structure, and from the starting structure too where the guess goes far. A few collinear magnetic orders are tried wherever a moment survives, and the relaxation keeps the starting symmetry unless such an order lowers it. All this is at 0 K, for perfectly ordered crystals, without zero-point energy, spin–orbit coupling or a Hubbard U.", "caveats": ["Spin–orbit coupling, which is left out, may narrow or close this gap. In our tests on 202 insulators with thallium, pooled over methods from PBE and r²SCAN to hybrids and G₀W₀, it took 0.15 eV off the gap in the median, and up to 1.0."]}, "structure": {"cell": {"a": 15.709, "b": 8.955, "c": 31.161, "beta": 100.78}, "sites": [["Tl", "8f", 0.0067, 0.2358, 0.1435], ["Tl", "8f", 0.0411, 0.2611, 0.8078], ["Tl", "8f", 0.082, 0.0935, 0.585], ["Tl", "8f", 0.0848, 0.4124, 0.9299], ["Tl", "8f", 0.1041, 0.4399, 0.2389], ["Tl", "8f", 0.1333, 0.476, 0.0373], ["Tl", "8f", 0.1492, 0.0808, 0.0011], ["Tl", "8f", 0.1471, 0.05, 0.6952], ["Tl", "8f", 0.1967, 0.095, 0.3122], ["Tl", "8f", 0.2135, 0.2425, 0.4385], ["Tl", "8f", 0.2176, 0.2362, 0.1202], ["Te", "4e", 0, 0.099, 0.25], ["Te", "8f", 0.0319, 0.2409, 0.4822], ["Te", "8f", 0.101, 0.416, 0.6298], ["Te", "8f", 0.1159, 0.0657, 0.8953], ["Te", "8f", 0.1616, 0.4322, 0.3514], ["Te", "8f", 0.2325, 0.2535, 0.7742]], "relaxed_in": "revPBE+D3", "starting_structure": "a measured one from the Crystallography Open Database", "before_relaxation": {"space_group": "C2/c", "cell": {"a": 15.662, "b": 8.987, "c": 31.196, "beta": 100.76}, "sites": [["Tl", "8f", 0.0086, 0.2388, 0.1425], ["Tl", "8f", 0.0395, 0.2594, 0.8078], ["Tl", "8f", 0.083, 0.0902, 0.5849], ["Tl", "8f", 0.083, 0.4103, 0.9298], ["Tl", "8f", 0.1055, 0.4425, 0.2383], ["Tl", "8f", 0.1348, 0.4749, 0.036], ["Tl", "8f", 0.1456, 0.0757, 0.0003], ["Tl", "8f", 0.1486, 0.0452, 0.695], ["Tl", "8f", 0.195, 0.0964, 0.3124], ["Tl", "8f", 0.2144, 0.2439, 0.4379], ["Tl", "8f", 0.2205, 0.2372, 0.1204], ["Te", "4e", 0, 0.0988, 0.25], ["Te", "8f", 0.0317, 0.2437, 0.4825], ["Te", "8f", 0.1048, 0.41, 0.6284], ["Te", "8f", 0.1131, 0.0634, 0.895], ["Te", "8f", 0.1584, 0.434, 0.3511], ["Te", "8f", 0.2307, 0.2498, 0.774]]}}, "values": {"volume_Å3_per_atom": 32.62, "density_g_per_cm3": 9.1, "formation_energy_eV_per_atom": -0.262, "band_gap_eV": 0.41, "least_direct_gap_eV": 0.52, "magnetic_order": "none"}, "measured": ["Measured at 293 K: a = 15.662 Å, b = 8.987 Å, c = 31.196 Å and β = 100.76° (Černý et al., Acta Crystallographica C, 2002; COD 2012689). The relaxed volume is 0.2% smaller. In the measured cell, the relaxed fractional coordinates put every atom within 0.10 Å of its measured place."], "notes_on_the_results": {"notes": ["Relaxed Tl₂Te: space group C2/c, 66 atoms in the primitive cell, 32.62 Å³ per atom, 9.10 g/cm³", "Neighbours: Tl1 has 5 Te at 3.20 to 3.85 Å and 4 Tl at 3.52 to 3.77 Å [1 more Te at 4.41 Å]. Tl2 and Tl5 have 5 Te at 3.19 to 3.69 Å and 4 Tl at 3.47 to 3.68 Å. Tl3 has 4 Te (3 at 3.20 to 3.42 and 1 at 3.89 Å) and 6 Tl at 3.38 to 3.84 Å [1 more Te at 4.15 Å]. Tl4 has 5 Te at 3.15 to 3.89 Å and 8 Tl at 3.34 to 4.00 Å. Tl6 has 3 Te (1 at 3.17, 1 at 3.30 and 1 at 3.31 Å) and 4 Tl at 3.34 to 3.74 Å. Tl7 has 3 Te (1 at 3.24, 1 at 3.31 and 1 at 3.41 Å) and 4 Tl (1 at 3.38, 2 at 3.73 and 1 at 3.74 Å). Tl8 has 4 Te at 3.15 to 3.58 Å and 5 Tl at 3.42 to 3.81 Å [1 more Te at 3.86 Å]. Tl9 has 6 Te at 3.33 to 3.42 Å [TlTe₆ octahedron]. Tl10 has 3 Te (1 at 3.18, 1 at 3.32 and 1 at 3.38 Å) and 7 Tl at 3.37 to 3.98 Å. Tl11 has 4 Te at 3.24 to 3.65 Å and 4 Tl at 3.43 to 3.77 Å. Te1 has 10 Tl at 3.33 to 3.69 Å. Te2 has 10 Tl at 3.30 to 3.89 Å. Te3 has 8 Tl at 3.15 to 3.65 Å. Te4 and Te6 have 8 Tl at 3.15 to 3.46 Å. Te5 has 8 Tl at 3.18 to 3.58 Å.", "DFT ends in this structure both from the starting structure and from a learned potential's guess.", "Formation energy: −0.262 eV per atom, from hcp Tl (space group P6_3/mmc) and trigonal Te (space group P3_121).", "Magnetism: no moments survive from a start with parallel spins.", "Band gap (revPBE+D3): 0.41 eV, indirect, from Γ to a point near k = (1, 0.07, 0). The least direct gap is 0.52 eV, at a point near k = (0, 0.05, 0). Spin–orbit coupling, which is left out, may narrow or close this gap. In our tests on 202 insulators with thallium, pooled over methods from PBE and r²SCAN to hybrids and G₀W₀, it took 0.15 eV off the gap in the median, and up to 1.0. Here k is in the reciprocal axes of the conventional cell."]}, "run_times": {"this_calculation": ["The learned potential PET-MAD, first guess at the structure, which DFT may not use (66 atoms): 12 s on 4 vCPUs (Intel Xeon).", "revPBE+D3 single point, 2 runs (66 atoms, 9 k-points, spin-polarised): 35 s to 2.2 min each on 16 vCPUs.", "revPBE+D3 relaxation, 3 runs (66 atoms): from 73 s (9 k-points, 4 steps) to 2.9 min (12 k-points, 6 steps) on 16 vCPUs, summing to 5.4 min.", "revPBE+D3 single point with band energies, 4 runs (66 atoms, 12 k-points): from 82 s (bands at 41 k-points) to 5.9 min (bands at 48 k-points) on 16 vCPUs, summing to 13 min.", "s-dftd3, D3 dispersion energies at several volumes (66 atoms): 1 s on 4 vCPUs (Intel Xeon).", "Together these used 5.6 vCPU-hours."]}}